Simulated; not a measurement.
{"formula": "SnSe", "space_group": "Pnma", "property": "the bulk modulus, at the volume where the RPA's energy is least", "method": {"name": "the RPA on the bulk modulus, starting from the crystal as relaxed in r²SCAN+rVV10", "program": "VASP 6.6.1; our DFT code", "by_quantity": ["bulk modulus: RPA; Reuss's bound; only a stand-in for this quantity"], "in_general": "Exact exchange plus correlation in the random-phase approximation (RPA), on r²SCAN's orbitals, at five volumes, without vibrations. The ground state's own method gives the curve's shape. Against measurements listed by Goldzak et al. (2022) and Levämäki et al. (2014), it missed on average by 2% for seven simple insulators, 4% for ten nonmagnetic transition metals and 7% for five soft metals. r²SCAN missed by 3, 8 and 6%. VASP gives the exchange and correlation energies, or our DFT code for a soft metal, and in a check the other repeats them. Our own scripts choose the cells, combine and extrapolate the runs, and fit the curve.", "caveats": ["The error is judged from the energies' scatter and their changes with the settings, and from the error of the volume, on which a modulus depends steeply. It leaves out the RPA's own error."]}, "notes": ["The error is judged from the energies' scatter and their changes with the settings, and from the error of the volume, on which a modulus depends steeply. It leaves out the RPA's own error. The calculations went as far as 24 k-points."], "structure": {"cell": {"a": 11.528, "b": 4.121, "c": 4.576}, "sites": [["Sn", "4c", 0.1179, 0.25, 0.1161], ["Se", "4c", 0.3536, 0.25, 0.0145]], "relaxed_in": "r²SCAN+rVV10", "starting_structure": "a calculated one from the Materials Project"}, "values": {"bulk_modulus_by_the_RPA_in_GPa": "31 (Reuss's bound; only a stand-in for this quantity)"}, "notes_on_the_results": {"notes": ["VASP calculated the energy by the RPA, with exact exchange, on r²SCAN's orbitals, at 24.59, 26.51, 28.57, 30.80 and 33.19 Å³ per atom. The cell's shape changes as it does under a slight pressure in r²SCAN+rVV10. At each volume, r²SCAN+rVV10 relaxed the atoms.", "Bulk modulus by the RPA: 31 ± 5 GPa, at zero pressure and without vibrations. That is at 26.69 Å³ per atom, where its energy is least.", "From the same cells r²SCAN+rVV10 gives 29 GPa, at its own 27.18 Å³ per atom, and 32 at the RPA's volume. The two methods' own moduli differ by no more than the error, so this doesn't settle which is the larger.", "Both methods' values here are for a cell whose shape is free, which is Reuss's bound. This crystal yields unevenly, so in r²SCAN+rVV10 Hill's mean, which a ground state's stiffness gives, is about 6% higher. That difference comes from the definition, and not from the method.", "At those volumes the RPA's energy lies 21, 0, 12, 43 and 85 meV per atom above the lowest of them, and r²SCAN+rVV10's figures are 27, 0, 4, 29 and 66.", "r²SCAN+rVV10's curve is scaled and tilted to fit the RPA's energies, which scatter about it by 1.0 meV per atom. The symmetry is kept, so nothing here tests whether the crystal is stable."], "on_the_method": {"uncertainty_of_the_calculation": {"bulk modulus": "4.2 GPa"}}}, "run_times": {"this_calculation": ["Our DFT code, r²SCAN+rVV10 relaxation in a fixed cell, 10 runs (8 atoms, 192 k-points): from 20 s (3 steps) to 70 s (7 steps) on 16 vCPUs, summing to 6.0 min."]}}